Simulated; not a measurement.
{"formula": "Ca2Ni3Ga9", "space_group": "C2/c", "property": "orbital make-up of the electronic states", "method": {"name": "r²SCAN, with Löwdin's projections of the states", "program": "our DFT code", "known_error": "In our tests on 61 crystals, our DFT code and VASP agreed within 0.05 eV on a centre and 1 point on a share nine times in ten, but another choice of orbitals often changes a share by 10 to 60% of itself, and typically moves a centre by 0.1 eV, or by 0.3 for an early metal's d and 0.7 for a metal's p."}, "notes": ["Our DFT code projects the states on free atoms' orbitals, made orthogonal by Löwdin's method, and our own script averages over energy, so counts and shares are approximate.", "A shell's centre is the mean energy of the middle 80% of its filled states, over all its element's atoms, and its marks are the means around their 10% and 90% points. Its count includes its share of the bonds, so a formally empty shell has one too.", "Energies are from the Fermi level, and states are counted down to −12 eV, or −17 for Ga 4s and Ga 4p. A shell may have gaps between its marks, so its centre is a mean and needn't be a level. Weight in a distant band can pull a mark far out, and the centre too.", "Densities of states are of both spins, and are converged to about 5%, except beside narrow peaks and in dips. Those at the Fermi level are averaged over about 0.1 eV, so beside a steep edge they take in its tail.", "The rest of the states lies in shells that aren't named, such as most elements' outer s, or in no orbital, as between the atoms. Most metals' empty p shells aren't projected on, so their neighbours' counts and shares take in part of that weight.", "The empty d shell of Ca is projected on for the shares, and not for the counts.", "The d shell of Ca is wide enough to take in part of the neighbours' states, so its weight at the Fermi level can be too high."], "values": {"filled_shells": {"Ni 3d": {"electrons_per_atom": 8.9, "centre_eV": -2.28, "lower_mark_eV": -3.5, "upper_mark_eV": -1.3}, "Ga 4s": {"electrons_per_atom": 1.1, "centre_eV": -6.59, "lower_mark_eV": -10.3, "upper_mark_eV": -2.4}, "Ga 4p": {"electrons_per_atom": 2.3, "centre_eV": -3.79, "lower_mark_eV": -8.7, "upper_mark_eV": -0.9}}, "states_at_the_fermi_level_per_eV_per_atom": 0.17, "mean_states_per_eV_per_atom_in_ranges_from_the_fermi_level": {"−1.5 to 0 eV": 0.42, "−0.3 to 0 eV": 0.24, "0 to 0.3 eV": 0.15, "0 to 1.5 eV": 0.31}, "shares_at_the_fermi_level_percent": {"Ga 4p": 45, "Ni 3d": 23, "Ca 3d": 18, "Ga 4s": 10, "the rest": 5}, "states_at_the_fermi_level_per_eV_per_atom_of_its_element": {"Ca 3d": 0.22, "Ni 3d": 0.18, "Ga 4s": 0.028, "Ga 4p": 0.12}}, "structure": {"cell": {"a": 12.763, "b": 7.352, "c": 10.339, "beta": 114.54}, "sites": [["Ca", "8f", 0.1674, 0.0836, 0.2506], ["Ni", "4c", 0.25, 0.25, 0], ["Ni", "8f", 0.0839, 0.2475, 0.5004], ["Ga", "4e", 0, 0.3732, 0.25], ["Ga", "8f", 0.0604, 0.0837, 0.9303], ["Ga", "8f", 0.1034, 0.4161, 0.0596], ["Ga", "8f", 0.1048, 0.3126, 0.7489], ["Ga", "8f", 0.2259, 0.4172, 0.4293]], "relaxed_in": "r²SCAN", "starting_structure": "a calculated one from the Alexandria database"}, "ground_state": {"method": "r²SCAN", "program": "our DFT code", "energy_above_hull_meV_per_atom": 46, "magnetic_order": "none"}, "notes_on_the_results": {"notes": ["Within 1.5 eV of the Fermi level the density of states, per eV and atom and averaged over about 0.1 eV, is highest (0.78) at the lower end of that range. Within 1.5 eV of the Fermi level it is lowest (0.14) at +0.15 eV."]}, "run_times": {"this_property": ["Our DFT code, r²SCAN single point with density of states, 2 runs (28 atoms, 6×6×6 k-mesh, 11×11×11 k-mesh for the density of states): 20 to 21 min each on 16 vCPUs (Intel Xeon).", "Of these, the runs added for the analysis of the shells (methods run: r²SCAN) used 5.4 vCPU-hours.", "Of these, the runs added for the analysis of the Fermi level (methods run: r²SCAN) used 5.6 vCPU-hours.", "A calculation may also rest on runs that weren't added for it."]}}